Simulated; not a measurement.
{"formula": "KRh2As2", "space_group": "I4/mmm", "property": "optical response and colour of a metal", "method": {"name": "r²SCAN", "program": "dft", "known_error": "In our tests on 21 metals, its reflectance near 633 nm missed the measured one by 4 percentage points in the median, but by 19 to 28 in copper, TiN and AuAl₂, and in an earlier test by 38 in VN."}, "notes": ["The spectrum is that of independent particles, without local fields or spin–orbit coupling. The free electrons' damping isn't calculated, but taken as 0.1 eV. The transitions between bands are smeared by 0.1 eV, and their lifetimes, which would smooth peaks and dips, are left out.", "A reflectance is a flat surface's at normal incidence, and the colour is that of its mirror reflection in daylight. They and ε are means over polarisations. The film is free-standing and has that mean ε, and the sunlight is AM1.5G. The sphere is far smaller than the wavelength, and a value for a range is a mean over photon energy. The dip is the lowest clear local minimum from 390 to 750 nm, and its place is only rough.", "The lowest plasmon is taken as the first energy at which ε₁ rises through zero with an ε₂ under 2, or under 5 if that zero is sharp. The strongest peak of energy loss can lie far higher. Over 8 eV ε₁ often grazes zero, so the plasmon can be many eV wide, and another zero could have counted. Its energy hasn't been tested against measurement."], "structure": {"cell": {"a": 3.997, "c": 13.425}, "sites": [["K", "2a", 0, 0, 0], ["Rh", "4d", 0, 0.5, 0.25], ["As", "4e", 0, 0, 0.3524]], "relaxed_in": "r²SCAN", "starting_structure": "a calculated one from the Materials Project"}, "values": {"unscreened_plasma_energy_of_free_electrons_eV": 3.39, "least_unscreened_plasma_energy_over_polarisations_eV": 1.46, "polarisation_of_plasmon_and_onset": "across c", "lowest_plasmon_eV": 11.67, "interband_onset_eV": null, "reflectance_percent": {"450 nm": 44, "550 nm": 41, "633 nm": 35, "650 nm": 34}, "permittivity_at_633_nm": {"ε1": 9.8, "ε2": 8.4}, "dip_in_reflectance": {"wavelength_nm": 740, "reflectance_percent": 31}, "interband_ε2": {"0.5 eV": 6.3, "0.75 eV": 8.6, "1 eV": 9.7, "1.25 eV": 9.3, "1.5 eV": 7.7, "2 eV": 8.6, "3 eV": 9.8, "5 eV": 4.9}, "colour_CIELAB": {"L*": 70, "a*": -5, "b*": -4, "C*": 6}, "sunlight_absorbed_by_an_opaque_piece_percent": 60, "daylight_through_a_10_nm_film_percent": 32, "width_of_hyperbolic_range_eV": 0.05, "absorption_of_a_small_sphere_in_water_um2_per_um3": {"400 to 700 nm": 14, "700 to 1350 nm": 8.1}, "mean_interband_ε2_from_800_to_2500_nm": 8.7}, "ground_state": {"method": "r²SCAN", "program": "dft", "energy_above_hull_meV_per_atom": 0, "magnetic_order": "none"}, "notes_on_the_results": {"notes": ["The free electrons' plasma energy is 3.39 eV (4.0 across c and 1.5 along c). The plasmon is given for light polarised across c, where the crystal conducts best. That polarisation's ε₁ first rises through zero at 1.18 eV, but with an ε₂ of 12 that is too damped to count as a plasmon. The lowest zero that is sharp, or has little loss, is the plasmon at 11.67 eV.", "Up to 8 eV, the mean ε₂ of the transitions between bands has local peaks of 9.8 at 1.1 eV, 16 at 2.5 eV, 9.8 at 3.5 eV and 6.3 at 5.7 eV. For light polarised across c, the ε₂ of the transitions between bands is already over 1 at 0.3 eV, the lowest energy that is looked at, so no onset is given. A clear window, in which it stays under 1 just above the plasmon, is looked for only where the plasmon lies under 5 eV.", "Between 0.5 and 5 eV, a small sphere of it in water absorbs with its most prominent peak at 4.99 eV, where its cross-section for each volume is 91 μm² per μm³ and ε is −1.9 + 3.5i for the polarisation that absorbs most. The sphere's plasmon needs ε₁ near −3.5 and a small ε₂.", "From 0.60 eV to 0.65 eV the crystal is hyperbolic: ε₁ is negative for one polarisation and positive for another, and in both larger in size than ε₂. The loss matters least at 0.60 eV, where ε is −22 + 17i across c and 3.0 + 2.4i along c. Its lower end is set by the positive ε₁, and just beyond it ε is 2.5 + 2.6i along c. Its upper end is set by the negative ε₁, and just beyond it ε is −16 + 17i across c."]}, "run_times": {"this_property": ["r²SCAN single point with independent-particle optics (5 atoms, 576 k-points, 42 empty bands): 2.9 min on 4 vCPUs (AMD EPYC)."]}}